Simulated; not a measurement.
{"formula": "Sr6SnO8", "space_group": "Fm-3m", "property": "point defect", "of": {"defect": "O vacancy", "site": ["O", "24e", 0.2105, 0, 0]}, "method": {"name": "HSE06 supercell at one k-point, with the atoms held where r²SCAN left them after a search in PBEsol, and corrected for its size", "program": "VASP 6.6.1, with our DFT code for the band gap and the permittivities, and pydefect 0.10.1 for the correction", "known_error": "Seven anion vacancies' levels were 0.5 eV from measured ones on average."}, "notes": ["Charges from +2 to 0 were calculated, in a supercell of 60 atoms whose images lie 10.1 Å apart. There, at one mean-value k-point, away from Γ, VASP relaxed seven defect structures with PBEsol, and then, with r²SCAN, the best at each charge that the defect held. A relaxation stops, often at its first step in the second functional, once it is predicted to gain under 4 meV more in the first or 8 meV in the second, and that gain is counted. One that runs out of steps may have up to 50 meV left. The size correction (after Kumagai and Oba) uses a static permittivity of 12.1. Of two sites it is on the one that is lowest at a charge of +2, by 1.41 eV in PBEsol. Its other charges were started only there, and on another site its levels may differ.", "VASP then ran HSE06 on three of the defect's structures and on the perfect cell, with the atoms held. Those are the states that were stable in r²SCAN or might become so, and the hybrid hasn't tested any other charge. The valence-band top is the perfect cell's highest level, moved by r²SCAN's step from its k-point to the true top, and the gap of 4.0 eV is HSE06's by our DFT code. These values leave out spin–orbit coupling, which hardly changes the ground state's gap.", "The remaining notes are on the crystal's structure and ground state.", "The gap in r²SCAN is typically 20 to 30% too narrow, by our tests."], "caution": "Some of these results are doubtful; see the notes after them.", "values": {"host_band_gap_eV": 3.97, "stable_charges": [2, 1, 0], "further_charges_may_be_stable": true, "transition_levels": [{"charges": "+2/+1", "above_valence_band_eV": 2.57, "below_conduction_band_eV": 1.4}, {"charges": "+1/0", "above_valence_band_eV": 2.87, "below_conduction_band_eV": 1.09}]}, "structure": {"cell": {"a": 10.135}, "sites": [["Sr", "24d", 0, 0.25, 0.25], ["Sn", "4a", 0, 0, 0], ["O", "8c", 0.25, 0.25, 0.25], ["O", "24e", 0.2105, 0, 0]], "relaxed_in": "r²SCAN", "starting_structure": "a calculated one, made by putting other elements into a structure from the Materials Project or the Crystallography Open Database and relaxing it with the learned potential PET-OMat"}, "ground_state": {"method": "r²SCAN", "program": "our DFT code", "energy_above_hull_meV_per_atom": 31, "magnetic_order": "none"}, "notes_on_the_results": {"notes": ["As the Fermi level rises through the gap, the defect's charge goes from +2 to +1, then 0. (+2/+1) lies 2.57 eV above the valence-band top and 1.40 eV below the conduction-band bottom. (+1/0) lies 2.87 eV above the valence-band top and 1.09 eV below the conduction-band bottom. No negative state was found to be stable in the gap.", "Counting from the valence-band top, the study from r²SCAN's energies, in the same gap, has (+2/+1) at 2.48 eV; (+1/0) at 2.86 eV.", "At a charge of +2, its nearest Sn (at first 2.13 Å away) moves about 0.3 Å outwards, and its 4 nearest Sr (at first 2.57 Å away) move about 0.2 Å outwards. At a charge of +1, with one unpaired electron and 72% of the atoms' spin on one Sn and four O, its nearest Sn (at first 2.13 Å away) moves about 0.1 Å outwards, and its 4 nearest Sr (at first 2.57 Å away) move about 0.1 Å outwards. At a charge of 0, its nearest Sn (at first 2.13 Å away) moves about 0.15 Å inwards, and its 4 nearest Sr (at first 2.57 Å away) move about 0.1 Å outwards.", "No run was made at a negative charge, since the search stops where PBEsol shows no level of the defect's own for more electrons, so such a state isn't ruled out.", "HSE06 often makes so wide a gap too narrow, by a few tenths of an eV or, in the widest, by over 2 eV, so levels may lie further from one edge or both than is given, and one just inside the true gap may be missed."]}, "run_times": {"this_property": ["Our DFT code, r²SCAN single point (15 atoms, 4×4×4 k-mesh): 11 s on 4 vCPUs (Intel Xeon 6975P-C).", "Our DFT code, HSE06 single point (15 atoms, 4×4×4 k-mesh): 19 s on 16 vCPUs (Intel Xeon 6975P-C).", "Our DFT code, r²SCAN single point with band energies (15 atoms, 4×4×4 k-mesh, bands at 4 k-points): 7 s on 4 vCPUs (Intel Xeon Platinum 8488C).", "Our DFT code, r²SCAN DFPT Γ-point phonons, permittivity and Born charges with their ground state (15 atoms, 4×4×4 k-mesh, further k-points of its own for the field's response): 35 s on 16 vCPUs (AMD EPYC).", "pydefect, finite-size charge corrections, 9 runs: 2 to 3 s each on 4 vCPUs, summing to 23 s.", "Its runs, timed or not, include those on the perfect crystal, and the semilocal search for the defect's structures."]}}